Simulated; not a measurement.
{"series": "Core levels after a step on several surfaces: first AlMe₃ monomer binds at X–H and loses Me as CH₄; and in this step H₂O replaces the grafted group's Me with OH, releasing CH₄", "what_changes": "the surface", "about": "These values are gathered from the members' own records, and the series may have further members that aren't given here. A pair of members is compared in the methods that have both. The methods disagree on it if two put it in opposite orders, each by more than any stated margin, and it's otherwise too close to tell if one is within that margin. Signs are counted likewise. A percentage is null where the mean size is within the margin. Agreement between methods doesn't show that they're right.", "quantities": [{"quantity": "Al 2p3/2 binding energy from the clean face's vacuum level, in eV", "methods_and_checks": ["Plane-wave PAW DFT in VASP 6.6.1, as the difference of total energies with and without a core hole, corrected on a surface for the hole's periodic images. Each functional takes the same structure, which r²SCAN+rVV10 in our DFT code relaxed, mostly from a learned potential's proposal. Each element's binding energies are tied to one measured line, so the functionals' agreement on their size shows little, and it's their changes between members that test them. The runs have a frozen core, and on our test molecules r²SCAN's 2p shifts of Al, Si, P and S were on average 6 to 7% larger than all-electron PySCF's, by up to 0.6 eV, and some metals' were off by as large a share or more. A small shift whose initial- and final-state parts nearly cancel can be off by a larger one. A member with unlike atoms of an element gives the sort that its note names. Unless the quantity names an element, that atom can be of another element from one member to the next, as the one that binds comes first. Outside metals each face has its own zero, its vacuum level, so a change of binding energy between faces includes that of their potentials, and spectra wouldn't show it as it stands. Members can differ in their site and coverage, and their own records have the known errors."], "members": [{"member": "amorphous HfO₂ with 6.7 OH per nm²", "note": "2p3/2 of Al in CH4AlO, bonded to O and C, and to 2 O of the surface; its own record has a doubt; its sort is unchecked against measurements", "r²SCAN": 78.29, "HSE06": 78.27, "PBEsol": 78.14}, {"member": "amorphous InGaZnO₄ with 6.9 OH per nm²", "note": "2p3/2 of Al in CH4AlO, bonded to O and C, and to 2 O of the surface; its own record has a doubt; its sort is unchecked against measurements", "r²SCAN": 77.91, "HSE06": 77.87, "PBEsol": 77.77}, {"member": "hydroxylated hexagonal La₂O₃(0001), with 10.0 OH per nm²", "note": "2p3/2 of Al in CH4AlO, bonded to O and C, and to 2 O of the surface; its own record has a doubt; its sort is unchecked against measurements. Its energy was slow to settle, as La₂O₃'s is without a hole too.", "r²SCAN": 77.0, "HSE06": 76.95, "PBEsol": 76.87}, {"member": "hydroxylated α-Al₂O₃(0001), with 15.3 bridging OH per nm²", "note": "2p3/2 of Al in CH4AlO, bonded to O and C, and to 2 O of the surface; its sort is unchecked against measurements", "r²SCAN": 77.33, "HSE06": 77.26, "PBEsol": 77.18}, {"member": "α-cristobalite SiO₂(101) with 4.9 single silanols per nm²", "note": "2p3/2 of Al in CH4AlO, bonded to O and C, and to 2 O of the surface; its sort is unchecked against measurements", "r²SCAN": 79.66, "HSE06": 79.63, "PBEsol": 79.51}], "agreement": {"margin": 0.1, "all methods": {"on_each_member's_sign": {"agree": 5, "disagree": 0}, "on_each_pair's_order": {"agree": 10, "disagree": 0}}, "HSE06 against r²SCAN": {"on_each_member's_sign": {"agree": 5, "disagree": 0}, "on_each_pair's_order": {"agree": 10, "disagree": 0}, "mean_difference": -0.042, "mean_absolute_difference_as_percent_of_the_mean_size": 0.1, "mean_absolute_difference_in_changes_between_members_as_percent_of_their_mean_size": 1.9}, "PBEsol against r²SCAN": {"on_each_member's_sign": {"agree": 5, "disagree": 0}, "on_each_pair's_order": {"agree": 10, "disagree": 0}, "mean_difference": -0.144, "mean_absolute_difference_as_percent_of_the_mean_size": 0.2, "mean_absolute_difference_in_changes_between_members_as_percent_of_their_mean_size": 0.8}}}, {"quantity": "O 1s binding energy from the clean face's vacuum level, in eV", "methods_and_checks": ["Plane-wave PAW DFT in VASP 6.6.1, as the difference of total energies with and without a core hole, corrected on a surface for the hole's periodic images. Each functional takes the same structure, which r²SCAN+rVV10 in our DFT code relaxed, mostly from a learned potential's proposal. Each element's binding energies are tied to one measured line, so the functionals' agreement on their size shows little, and it's their changes between members that test them. The runs have a frozen core, and on our test molecules r²SCAN's 2p shifts of Al, Si, P and S were on average 6 to 7% larger than all-electron PySCF's, by up to 0.6 eV, and some metals' were off by as large a share or more. A small shift whose initial- and final-state parts nearly cancel can be off by a larger one. A member with unlike atoms of an element gives the sort that its note names. Unless the quantity names an element, that atom can be of another element from one member to the next, as the one that binds comes first. Outside metals each face has its own zero, its vacuum level, so a change of binding energy between faces includes that of their potentials, and spectra wouldn't show it as it stands. Members can differ in their site and coverage, and their own records have the known errors."], "members": [{"member": "amorphous HfO₂ with 6.7 OH per nm²", "note": "1s of O in CH4AlO, bonded to H and Al, and to Hf of the surface; its own record has a doubt; its sort is unchecked against measurements", "r²SCAN": 536.51, "HSE06": 536.48, "PBEsol": 536.47}, {"member": "amorphous InGaZnO₄ with 6.9 OH per nm²", "note": "1s of O in CH4AlO, bonded to H and Al; its own record has a doubt; its sort is unchecked against measurements", "r²SCAN": 535.64, "HSE06": 535.61, "PBEsol": 535.63}, {"member": "hydroxylated hexagonal La₂O₃(0001), with 10.0 OH per nm²", "note": "1s of O in CH4AlO, bonded to H and Al, and to La of the surface; its own record has a doubt; its sort is unchecked against measurements. Its energy was slow to settle, as La₂O₃'s is without a hole too.", "r²SCAN": 535.92, "HSE06": 535.87, "PBEsol": 535.91}, {"member": "hydroxylated α-Al₂O₃(0001), with 15.3 bridging OH per nm²", "note": "1s of O in CH4AlO, bonded to H and Al; its sort is unchecked against measurements", "r²SCAN": 535.26, "HSE06": 535.17, "PBEsol": 535.3}, {"member": "α-cristobalite SiO₂(101) with 4.9 single silanols per nm²", "note": "1s of O in CH4AlO, bonded to H and Al; its sort is unchecked against measurements", "r²SCAN": 537.72, "HSE06": 537.66, "PBEsol": 537.74}], "agreement": {"margin": 0.1, "all methods": {"on_each_member's_sign": {"agree": 5, "disagree": 0}, "on_each_pair's_order": {"agree": 10, "disagree": 0}}, "HSE06 against r²SCAN": {"on_each_member's_sign": {"agree": 5, "disagree": 0}, "on_each_pair's_order": {"agree": 10, "disagree": 0}, "mean_difference": -0.052, "mean_absolute_difference_as_percent_of_the_mean_size": 0.0, "mean_absolute_difference_in_changes_between_members_as_percent_of_their_mean_size": 2.6}, "PBEsol against r²SCAN": {"on_each_member's_sign": {"agree": 5, "disagree": 0}, "on_each_pair's_order": {"agree": 10, "disagree": 0}, "mean_difference": 0.0, "mean_absolute_difference_as_percent_of_the_mean_size": 0.0, "mean_absolute_difference_in_changes_between_members_as_percent_of_their_mean_size": 3.3}}}, {"quantity": "C 1s binding energy from the clean face's vacuum level, in eV", "methods_and_checks": ["Plane-wave PAW DFT in VASP 6.6.1, as the difference of total energies with and without a core hole, corrected on a surface for the hole's periodic images. Each functional takes the same structure, which r²SCAN+rVV10 in our DFT code relaxed, mostly from a learned potential's proposal. Each element's binding energies are tied to one measured line, so the functionals' agreement on their size shows little, and it's their changes between members that test them. The runs have a frozen core, and on our test molecules r²SCAN's 2p shifts of Al, Si, P and S were on average 6 to 7% larger than all-electron PySCF's, by up to 0.6 eV, and some metals' were off by as large a share or more. A small shift whose initial- and final-state parts nearly cancel can be off by a larger one. A member with unlike atoms of an element gives the sort that its note names. Unless the quantity names an element, that atom can be of another element from one member to the next, as the one that binds comes first. Outside metals each face has its own zero, its vacuum level, so a change of binding energy between faces includes that of their potentials, and spectra wouldn't show it as it stands. Members can differ in their site and coverage, and their own records have the known errors."], "members": [{"member": "amorphous HfO₂ with 6.7 OH per nm²", "note": "1s of C in CH4AlO, bonded to 3 H and Al; its own record has a doubt; its sort is unchecked against measurements", "r²SCAN": 288.14, "HSE06": 288.22, "PBEsol": 288.22}, {"member": "amorphous InGaZnO₄ with 6.9 OH per nm²", "note": "1s of C in CH4AlO, bonded to 3 H and Al; its own record has a doubt; its sort is unchecked against measurements", "r²SCAN": 287.8, "HSE06": 287.86, "PBEsol": 287.9}, {"member": "hydroxylated hexagonal La₂O₃(0001), with 10.0 OH per nm²", "note": "1s of C in CH4AlO, bonded to 3 H and Al; its own record has a doubt; its sort is unchecked against measurements. Its energy was slow to settle, as La₂O₃'s is without a hole too.", "r²SCAN": 287.78, "HSE06": 287.84, "PBEsol": 287.85}, {"member": "hydroxylated α-Al₂O₃(0001), with 15.3 bridging OH per nm²", "note": "1s of C in CH4AlO, bonded to 3 H and Al; its sort is unchecked against measurements", "r²SCAN": 287.34, "HSE06": 287.37, "PBEsol": 287.43}, {"member": "α-cristobalite SiO₂(101) with 4.9 single silanols per nm²", "note": "1s of C in CH4AlO, bonded to 3 H and Al; its sort is unchecked against measurements", "r²SCAN": 289.11, "HSE06": 289.16, "PBEsol": 289.21}], "agreement": {"margin": 0.1, "all methods": {"on_each_member's_sign": {"agree": 5, "disagree": 0}, "on_each_pair's_order": {"agree": 9, "disagree": 0, "too_close_to_tell": 1}}, "HSE06 against r²SCAN": {"on_each_member's_sign": {"agree": 5, "disagree": 0}, "on_each_pair's_order": {"agree": 9, "disagree": 0, "too_close_to_tell": 1}, "mean_difference": 0.056, "mean_absolute_difference_as_percent_of_the_mean_size": 0.0, "mean_absolute_difference_in_changes_between_members_as_percent_of_their_mean_size": 2.8}, "PBEsol against r²SCAN": {"on_each_member's_sign": {"agree": 5, "disagree": 0}, "on_each_pair's_order": {"agree": 9, "disagree": 0, "too_close_to_tell": 1}, "mean_difference": 0.088, "mean_absolute_difference_as_percent_of_the_mean_size": 0.0, "mean_absolute_difference_in_changes_between_members_as_percent_of_their_mean_size": 2.1}}}, {"quantity": "shift from the substrate's own line, of a surface atom that the species has changed, in eV", "methods_and_checks": ["Plane-wave PAW DFT in VASP 6.6.1, as the difference of total energies with and without a core hole, corrected on a surface for the hole's periodic images. Each functional takes the same structure, which r²SCAN+rVV10 in our DFT code relaxed, mostly from a learned potential's proposal. Each element's binding energies are tied to one measured line, so the functionals' agreement on their size shows little, and it's their changes between members that test them. The runs have a frozen core, and on our test molecules r²SCAN's 2p shifts of Al, Si, P and S were on average 6 to 7% larger than all-electron PySCF's, by up to 0.6 eV, and some metals' were off by as large a share or more. A small shift whose initial- and final-state parts nearly cancel can be off by a larger one. A member with unlike atoms of an element gives the sort that its note names. Unless the quantity names an element, that atom can be of another element from one member to the next, as the one that binds comes first. Outside metals each face has its own zero, its vacuum level, so a change of binding energy between faces includes that of their potentials, and spectra wouldn't show it as it stands. Members can differ in their site and coverage, and their own records have the known errors."], "members": [{"member": "amorphous HfO₂ with 6.7 OH per nm²", "note": "1s of surface O bonded to 2 Hf, and to Al of the species; its own record has a doubt; its sort is unchecked against measurements", "r²SCAN": 0.75, "HSE06": 0.75, "PBEsol": 0.68}, {"member": "amorphous InGaZnO₄ with 6.9 OH per nm²", "note": "1s of surface O bonded to Ga and In, and to Al of the species; its own record has a doubt; its sort is unchecked against measurements", "r²SCAN": 0.83, "HSE06": 0.85, "PBEsol": 0.8}, {"member": "hydroxylated hexagonal La₂O₃(0001), with 10.0 OH per nm²", "note": "1s of surface O bonded to 3 La, and to Al of the species; its own record has a doubt; its sort is unchecked against measurements. Its energy was slow to settle, as La₂O₃'s is without a hole too.", "r²SCAN": 0.78, "HSE06": 0.82, "PBEsol": 0.69}, {"member": "hydroxylated α-Al₂O₃(0001), with 15.3 bridging OH per nm²", "note": "1s of surface O bonded to 2 Al, and to Al of the species; its sort is unchecked against measurements", "r²SCAN": -0.36, "HSE06": -0.35, "PBEsol": -0.35}, {"member": "α-cristobalite SiO₂(101) with 4.9 single silanols per nm²", "note": "1s of surface O bonded to Si, and to Al of the species; its sort is unchecked against measurements", "r²SCAN": -1.18, "HSE06": -1.21, "PBEsol": -1.13}], "agreement": {"margin": 0.1, "all methods": {"on_each_member's_sign": {"agree": 5, "disagree": 0}, "on_each_pair's_order": {"agree": 7, "disagree": 0, "too_close_to_tell": 3}}, "HSE06 against r²SCAN": {"on_each_member's_sign": {"agree": 5, "disagree": 0}, "on_each_pair's_order": {"agree": 7, "disagree": 0, "too_close_to_tell": 3}, "mean_difference": 0.008, "mean_absolute_difference_as_percent_of_the_mean_size": 2.6, "mean_absolute_difference_in_changes_between_members_as_percent_of_their_mean_size": 3.1}, "PBEsol against r²SCAN": {"on_each_member's_sign": {"agree": 5, "disagree": 0}, "on_each_pair's_order": {"agree": 7, "disagree": 0, "too_close_to_tell": 3}, "mean_difference": -0.026, "mean_absolute_difference_as_percent_of_the_mean_size": 6.4, "mean_absolute_difference_in_changes_between_members_as_percent_of_their_mean_size": 7.0}}}]}